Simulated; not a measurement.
{"series": "Core levels after adsorption of aniline on α-Al₂O₃(1-102)", "what_changes": "how the surface is ended", "about": "These values are gathered from the members' own records, and the series may have further members that aren't given here. A pair of members is compared in the methods that have both. The methods disagree on it if two put it in opposite orders, each by more than any stated margin, and it's otherwise too close to tell if one is within that margin. Signs are counted likewise. A percentage is null where the mean size is within the margin. Agreement between methods doesn't show that they're right.", "quantities": [{"quantity": "N 1s binding energy from the clean face's vacuum level, in eV", "methods_and_checks": ["Plane-wave PAW DFT in VASP 6.6.1, as the difference of total energies with and without a core hole, corrected on a surface for the hole's periodic images. Each functional takes the same structure, which r²SCAN+rVV10 in our DFT code relaxed, mostly from a learned potential's proposal. Each element's binding energies are tied to one measured line, so the functionals' agreement on their size shows little, and it's their changes between members that test them. The runs have a frozen core, and on our test molecules r²SCAN's 2p shifts of Al, Si, P and S were on average 6 to 7% larger than all-electron PySCF's, by up to 0.6 eV, and some metals' were off by as large a share or more. A small shift whose initial- and final-state parts nearly cancel can be off by a larger one. A member with unlike atoms of an element gives the sort that its note names. Unless the quantity names an element, that atom can be of another element from one member to the next, as the one that binds comes first. Outside metals each face has its own zero, its vacuum level, so a change of binding energy between faces includes that of their potentials, and spectra wouldn't show it as it stands. Members can differ in their site and coverage, and their own records have the known errors."], "members": [{"member": "bare α-Al₂O₃(1-102)", "note": "1s of N in aniline, bonded to 2 H and C, and to Al of the surface", "r²SCAN": 405.84, "HSE06": 405.89, "PBEsol": 405.81}, {"member": "hydroxylated α-Al₂O₃(1-102), with 4.1 terminal OH and 4.1 bridging OH per nm²", "note": "1s of N in aniline, bonded to 2 H and C, and to Al of the surface", "r²SCAN": 404.54, "HSE06": 404.6, "PBEsol": 404.5}], "agreement": {"margin": 0.1, "all methods": {"on_each_member's_sign": {"agree": 2, "disagree": 0}, "on_each_pair's_order": {"agree": 1, "disagree": 0}}, "HSE06 against r²SCAN": {"on_each_member's_sign": {"agree": 2, "disagree": 0}, "on_each_pair's_order": {"agree": 1, "disagree": 0}, "mean_difference": 0.055, "mean_absolute_difference_as_percent_of_the_mean_size": 0.0, "mean_absolute_difference_in_changes_between_members_as_percent_of_their_mean_size": 0.8}, "PBEsol against r²SCAN": {"on_each_member's_sign": {"agree": 2, "disagree": 0}, "on_each_pair's_order": {"agree": 1, "disagree": 0}, "mean_difference": -0.035, "mean_absolute_difference_as_percent_of_the_mean_size": 0.0, "mean_absolute_difference_in_changes_between_members_as_percent_of_their_mean_size": 0.8}}}, {"quantity": "shift from free aniline's N bonded to 2 H and C, in eV", "methods_and_checks": ["Plane-wave PAW DFT in VASP 6.6.1, as the difference of total energies with and without a core hole, corrected on a surface for the hole's periodic images. Each functional takes the same structure, which r²SCAN+rVV10 in our DFT code relaxed, mostly from a learned potential's proposal. Each element's binding energies are tied to one measured line, so the functionals' agreement on their size shows little, and it's their changes between members that test them. The runs have a frozen core, and on our test molecules r²SCAN's 2p shifts of Al, Si, P and S were on average 6 to 7% larger than all-electron PySCF's, by up to 0.6 eV, and some metals' were off by as large a share or more. A small shift whose initial- and final-state parts nearly cancel can be off by a larger one. A member with unlike atoms of an element gives the sort that its note names. Unless the quantity names an element, that atom can be of another element from one member to the next, as the one that binds comes first. Outside metals each face has its own zero, its vacuum level, so a change of binding energy between faces includes that of their potentials, and spectra wouldn't show it as it stands. Members can differ in their site and coverage, and their own records have the known errors."], "members": [{"member": "bare α-Al₂O₃(1-102)", "note": "1s of N in aniline, bonded to 2 H and C, and to Al of the surface; counted from free aniline's N bonded to 2 H and C", "r²SCAN": 0.56, "HSE06": 0.62, "PBEsol": 0.5}, {"member": "hydroxylated α-Al₂O₃(1-102), with 4.1 terminal OH and 4.1 bridging OH per nm²", "note": "1s of N in aniline, bonded to 2 H and C, and to Al of the surface; counted from free aniline's N bonded to 2 H and C", "r²SCAN": -0.74, "HSE06": -0.67, "PBEsol": -0.81}], "agreement": {"margin": 0.1, "all methods": {"on_each_member's_sign": {"agree": 2, "disagree": 0}, "on_each_pair's_order": {"agree": 1, "disagree": 0}}, "HSE06 against r²SCAN": {"on_each_member's_sign": {"agree": 2, "disagree": 0}, "on_each_pair's_order": {"agree": 1, "disagree": 0}, "mean_difference": 0.065, "mean_absolute_difference_as_percent_of_the_mean_size": 10.0, "mean_absolute_difference_in_changes_between_members_as_percent_of_their_mean_size": 0.8}, "PBEsol against r²SCAN": {"on_each_member's_sign": {"agree": 2, "disagree": 0}, "on_each_pair's_order": {"agree": 1, "disagree": 0}, "mean_difference": -0.065, "mean_absolute_difference_as_percent_of_the_mean_size": 10.0, "mean_absolute_difference_in_changes_between_members_as_percent_of_their_mean_size": 0.8}}}, {"quantity": "C 1s binding energy from the clean face's vacuum level, in eV", "methods_and_checks": ["Plane-wave PAW DFT in VASP 6.6.1, as the difference of total energies with and without a core hole, corrected on a surface for the hole's periodic images. Each functional takes the same structure, which r²SCAN+rVV10 in our DFT code relaxed, mostly from a learned potential's proposal. Each element's binding energies are tied to one measured line, so the functionals' agreement on their size shows little, and it's their changes between members that test them. The runs have a frozen core, and on our test molecules r²SCAN's 2p shifts of Al, Si, P and S were on average 6 to 7% larger than all-electron PySCF's, by up to 0.6 eV, and some metals' were off by as large a share or more. A small shift whose initial- and final-state parts nearly cancel can be off by a larger one. A member with unlike atoms of an element gives the sort that its note names. Unless the quantity names an element, that atom can be of another element from one member to the next, as the one that binds comes first. Outside metals each face has its own zero, its vacuum level, so a change of binding energy between faces includes that of their potentials, and spectra wouldn't show it as it stands. Members can differ in their site and coverage, and their own records have the known errors."], "members": [{"member": "bare α-Al₂O₃(1-102)", "note": "1s of C in aniline, bonded to 2 C and N", "r²SCAN": 291.54, "HSE06": 291.6, "PBEsol": 291.55}, {"member": "hydroxylated α-Al₂O₃(1-102), with 4.1 terminal OH and 4.1 bridging OH per nm²", "note": "1s of C in aniline, bonded to 2 C and N", "r²SCAN": 290.88, "HSE06": 290.96, "PBEsol": 290.88}], "agreement": {"margin": 0.1, "all methods": {"on_each_member's_sign": {"agree": 2, "disagree": 0}, "on_each_pair's_order": {"agree": 1, "disagree": 0}}, "HSE06 against r²SCAN": {"on_each_member's_sign": {"agree": 2, "disagree": 0}, "on_each_pair's_order": {"agree": 1, "disagree": 0}, "mean_difference": 0.07, "mean_absolute_difference_as_percent_of_the_mean_size": 0.0, "mean_absolute_difference_in_changes_between_members_as_percent_of_their_mean_size": 3.0}, "PBEsol against r²SCAN": {"on_each_member's_sign": {"agree": 2, "disagree": 0}, "on_each_pair's_order": {"agree": 1, "disagree": 0}, "mean_difference": 0.005, "mean_absolute_difference_as_percent_of_the_mean_size": 0.0, "mean_absolute_difference_in_changes_between_members_as_percent_of_their_mean_size": 1.5}}}, {"quantity": "shift from free aniline's C bonded to N and 2 C, in eV", "methods_and_checks": ["Plane-wave PAW DFT in VASP 6.6.1, as the difference of total energies with and without a core hole, corrected on a surface for the hole's periodic images. Each functional takes the same structure, which r²SCAN+rVV10 in our DFT code relaxed, mostly from a learned potential's proposal. Each element's binding energies are tied to one measured line, so the functionals' agreement on their size shows little, and it's their changes between members that test them. The runs have a frozen core, and on our test molecules r²SCAN's 2p shifts of Al, Si, P and S were on average 6 to 7% larger than all-electron PySCF's, by up to 0.6 eV, and some metals' were off by as large a share or more. A small shift whose initial- and final-state parts nearly cancel can be off by a larger one. A member with unlike atoms of an element gives the sort that its note names. Unless the quantity names an element, that atom can be of another element from one member to the next, as the one that binds comes first. Outside metals each face has its own zero, its vacuum level, so a change of binding energy between faces includes that of their potentials, and spectra wouldn't show it as it stands. Members can differ in their site and coverage, and their own records have the known errors."], "members": [{"member": "bare α-Al₂O₃(1-102)", "note": "1s of C in aniline, bonded to 2 C and N; counted from free aniline's C bonded to N and 2 C", "r²SCAN": 0.2, "HSE06": 0.2, "PBEsol": 0.15}, {"member": "hydroxylated α-Al₂O₃(1-102), with 4.1 terminal OH and 4.1 bridging OH per nm²", "note": "1s of C in aniline, bonded to 2 C and N; counted from free aniline's C bonded to N and 2 C", "r²SCAN": -0.46, "HSE06": -0.45, "PBEsol": -0.52}], "agreement": {"margin": 0.1, "all methods": {"on_each_member's_sign": {"agree": 2, "disagree": 0}, "on_each_pair's_order": {"agree": 1, "disagree": 0}}, "HSE06 against r²SCAN": {"on_each_member's_sign": {"agree": 2, "disagree": 0}, "on_each_pair's_order": {"agree": 1, "disagree": 0}, "mean_difference": 0.005, "mean_absolute_difference_as_percent_of_the_mean_size": 1.5, "mean_absolute_difference_in_changes_between_members_as_percent_of_their_mean_size": 1.5}, "PBEsol against r²SCAN": {"on_each_member's_sign": {"agree": 2, "disagree": 0}, "on_each_pair's_order": {"agree": 1, "disagree": 0}, "mean_difference": -0.055, "mean_absolute_difference_as_percent_of_the_mean_size": 16.7, "mean_absolute_difference_in_changes_between_members_as_percent_of_their_mean_size": 1.5}}}, {"quantity": "shift from free aniline's C bonded to H and 2 C, in eV", "methods_and_checks": ["Plane-wave PAW DFT in VASP 6.6.1, as the difference of total energies with and without a core hole, corrected on a surface for the hole's periodic images. Each functional takes the same structure, which r²SCAN+rVV10 in our DFT code relaxed, mostly from a learned potential's proposal. Each element's binding energies are tied to one measured line, so the functionals' agreement on their size shows little, and it's their changes between members that test them. The runs have a frozen core, and on our test molecules r²SCAN's 2p shifts of Al, Si, P and S were on average 6 to 7% larger than all-electron PySCF's, by up to 0.6 eV, and some metals' were off by as large a share or more. A small shift whose initial- and final-state parts nearly cancel can be off by a larger one. A member with unlike atoms of an element gives the sort that its note names. Unless the quantity names an element, that atom can be of another element from one member to the next, as the one that binds comes first. Outside metals each face has its own zero, its vacuum level, so a change of binding energy between faces includes that of their potentials, and spectra wouldn't show it as it stands. Members can differ in their site and coverage, and their own records have the known errors."], "members": [{"member": "bare α-Al₂O₃(1-102)", "note": "1s of C in aniline, bonded to H and 2 C; counted from free aniline's C bonded to H and 2 C (the one at 289.86 eV in r²SCAN, 1.39 and 1.40 Å from its heavy neighbours). Of its like atoms that share a line, only the one with the hole gives the shift. They differ in the gas, so a step to another member can include a change of atom.", "r²SCAN": 0.38, "HSE06": 0.37, "PBEsol": 0.32}, {"member": "hydroxylated α-Al₂O₃(1-102), with 4.1 terminal OH and 4.1 bridging OH per nm²", "note": "1s of C in aniline, bonded to H and 2 C; counted from free aniline's C bonded to H and 2 C (the one at 289.86 eV in r²SCAN, 1.39 and 1.40 Å from its heavy neighbours). Of its like atoms that share a line, only the one with the hole gives the shift. They differ in the gas, so a step to another member can include a change of atom.", "r²SCAN": -0.17, "HSE06": -0.15, "PBEsol": -0.24}], "agreement": {"margin": 0.1, "all methods": {"on_each_member's_sign": {"agree": 2, "disagree": 0}, "on_each_pair's_order": {"agree": 1, "disagree": 0}}, "HSE06 against r²SCAN": {"on_each_member's_sign": {"agree": 2, "disagree": 0}, "on_each_pair's_order": {"agree": 1, "disagree": 0}, "mean_difference": 0.005, "mean_absolute_difference_as_percent_of_the_mean_size": 5.5, "mean_absolute_difference_in_changes_between_members_as_percent_of_their_mean_size": 5.5}, "PBEsol against r²SCAN": {"on_each_member's_sign": {"agree": 2, "disagree": 0}, "on_each_pair's_order": {"agree": 1, "disagree": 0}, "mean_difference": -0.065, "mean_absolute_difference_as_percent_of_the_mean_size": 23.6, "mean_absolute_difference_in_changes_between_members_as_percent_of_their_mean_size": 1.8}}}, {"quantity": "shift from the substrate's own line, of a surface atom that the species has changed, in eV", "methods_and_checks": ["Plane-wave PAW DFT in VASP 6.6.1, as the difference of total energies with and without a core hole, corrected on a surface for the hole's periodic images. Each functional takes the same structure, which r²SCAN+rVV10 in our DFT code relaxed, mostly from a learned potential's proposal. Each element's binding energies are tied to one measured line, so the functionals' agreement on their size shows little, and it's their changes between members that test them. The runs have a frozen core, and on our test molecules r²SCAN's 2p shifts of Al, Si, P and S were on average 6 to 7% larger than all-electron PySCF's, by up to 0.6 eV, and some metals' were off by as large a share or more. A small shift whose initial- and final-state parts nearly cancel can be off by a larger one. A member with unlike atoms of an element gives the sort that its note names. Unless the quantity names an element, that atom can be of another element from one member to the next, as the one that binds comes first. Outside metals each face has its own zero, its vacuum level, so a change of binding energy between faces includes that of their potentials, and spectra wouldn't show it as it stands. Members can differ in their site and coverage, and their own records have the known errors."], "members": [{"member": "bare α-Al₂O₃(1-102)", "note": "2p3/2 of surface Al bonded to 5 O, and to N of the species", "r²SCAN": -0.02, "HSE06": 0.01, "PBEsol": -0.02}, {"member": "hydroxylated α-Al₂O₃(1-102), with 4.1 terminal OH and 4.1 bridging OH per nm²", "note": "2p3/2 of surface Al bonded to 5 O, and to N of the species", "r²SCAN": 0.04, "HSE06": 0.05, "PBEsol": 0.04}], "agreement": {"margin": 0.1, "all methods": {"on_each_member's_sign": {"agree": 0, "disagree": 0, "too_close_to_tell": 2}, "on_each_pair's_order": {"agree": 0, "disagree": 0, "too_close_to_tell": 1}}, "HSE06 against r²SCAN": {"on_each_member's_sign": {"agree": 0, "disagree": 0, "too_close_to_tell": 2}, "on_each_pair's_order": {"agree": 0, "disagree": 0, "too_close_to_tell": 1}, "mean_difference": 0.02, "mean_absolute_difference_as_percent_of_the_mean_size": null, "mean_absolute_difference_in_changes_between_members_as_percent_of_their_mean_size": null}, "PBEsol against r²SCAN": {"on_each_member's_sign": {"agree": 0, "disagree": 0, "too_close_to_tell": 2}, "on_each_pair's_order": {"agree": 0, "disagree": 0, "too_close_to_tell": 1}, "mean_difference": 0.0, "mean_absolute_difference_as_percent_of_the_mean_size": null, "mean_absolute_difference_in_changes_between_members_as_percent_of_their_mean_size": null}}}]}